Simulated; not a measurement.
{"formula": "Cu3MnTe2S2", "space_group": "Cmm2", "property": "Bader charges", "method": {"name": "r²SCAN, with Bader's analysis of the density", "program": "our DFT code", "known_error": "In our tests on over 100 crystals, our DFT code's and VASP's mean charges of an element differed by 0.01 e in the median, and by about 0.3 e at most, in perchlorates, where our DFT code's match a calculation with all the electrons."}, "notes": ["A Bader charge is not an oxidation state: in a salt it's usually smaller, and in an alloy it also counts how the atoms share the space.", "Our own script averages the atoms' charges, and gives any maximum of the density on a bond between two like atoms of a non-metal or metalloid to those atoms.", "Electrons between the atoms, as in an electride, count as an atom's unless the density has a maximum there.", "The values leave out spin–orbit coupling.", "The remaining notes are on the crystal's structure and ground state.", "Without a U, r²SCAN can turn an insulating sulfide or selenide with moments into a metal, as r²SCAN did GaV₄S₈ in our tests, though most such metals had no gap in HSE06 either.", "r²SCAN can give a metal moments that are too large, or that the real one lacks, and can choose the wrong order."], "structure": {"cell": {"a": 7.793, "b": 8.172, "c": 5.597}, "sites": [["Cu", "2a", 0, 0, 0], ["Cu", "4c", 0.25, 0.25, 0.4546], ["Mn", "2a", 0, 0, 0.4834], ["Te", "4d", 0.2728, 0, 0.7405], ["S", "4e", 0, 0.2211, 0.2511]], "relaxed_in": "r²SCAN", "starting_structure": "a calculated one, made by putting other elements into a structure from the Materials Project or the Crystallography Open Database and relaxing it with the learned potential PET-OMat"}, "values": {"mean_charges_e": {"Cu": 0.4, "Mn": 0.94, "Te": -0.3, "S": -0.77}, "mean_basin_volumes_Å3": {"Cu": 14.6, "Mn": 11.4, "Te": 35.6, "S": 25.9}}, "ground_state": {"method": "r²SCAN", "program": "our DFT code", "energy_above_hull_meV_per_atom": 76, "magnetic_order": "ferromagnetic"}, "run_times": {"this_property": ["Our DFT code, r²SCAN single point with Bader charges (8 atoms, 576 k-points, spin-polarised): 1.8 min on 16 vCPUs (Intel Xeon)."]}}